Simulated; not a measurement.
{"formula": "EuTeO4", "space_group": "P2", "property": "plasma frequency and Fermi velocity", "method": {"name": "r²SCAN", "program": "The DFT code and BoltzTraP2 26.3.1", "known_error": "In our tests on 28 metals, its plasma frequencies missed the measured ones by 13% in the median and were mostly too high, most of all in the magnets Fe and FeSn, at 1.7 and 2.6 times the measured."}, "notes": ["BoltzTraP2 interpolated the bands from 462 irreducible k-points. The sums over the Fermi surface are at 300 K, without spin–orbit coupling. The plasma frequency is Drude's, unscreened. All electrons are taken to have one mean free path λ, which isn't calculated. Correlations that make electrons heavier are left out.", "r²SCAN puts europium's filled 4f states too high, so the real crystal may be a semiconductor, with no Fermi surface.", "These are the figures of the magnetic order that is given, and can change much with that order.", "The remaining notes are on the crystal's structure and ground state.", "r²SCAN can make the volume of a compound of divalent Eu 5% too small. It also binds trivalent Eu too weakly, by about 0.6 eV for each Eu atom beyond its usual error, in our test against measurement.", "r²SCAN can choose the wrong magnetic order in a metal."], "caution": "Some of these results are doubtful; see the notes after them.", "structure": {"cell": {"a": 5.262, "b": 12.783, "c": 5.342, "beta": 90.07}, "sites": [["Eu", "1a", 0, 0, 0], ["Eu", "1b", 0, 0.325, 0.5], ["Eu", "1c", 0.5, 0.4941, 0], ["Eu", "1d", 0.5, 0.821, 0.5], ["Te", "1a", 0, 0.736, 0], ["Te", "1b", 0, 0.5891, 0.5], ["Te", "1c", 0.5, 0.2307, 0], ["Te", "1d", 0.5, 0.084, 0.5], ["O", "2e", 0.1933, 0.4849, 0.3377], ["O", "2e", 0.1994, 0.7035, 0.329], ["O", "2e", 0.2194, 0.8405, 0.8673], ["O", "2e", 0.2341, 0.6093, 0.7714], ["O", "2e", 0.2611, 0.211, 0.2656], ["O", "2e", 0.2805, 0.9792, 0.367], ["O", "2e", 0.3009, 0.1162, 0.8291], ["O", "2e", 0.3117, 0.3352, 0.8319]], "relaxed_in": "r²SCAN", "starting_structure": "a guess, made by putting other elements into another crystal's structure, and relaxing or resizing it with learned potentials"}, "values": {"plasma_frequency_eV": 0.35, "rms_fermi_velocity_1e5_m_per_s": 0.28, "resistivity_times_mean_free_path_1e-16_ohm_m2": 135, "lowest_plasma_frequency_eV": 0.2, "highest_plasma_frequency_eV": 0.41, "resistivity_times_mean_free_path_along_best_axis_1e-16_ohm_m2": 96.4, "resistivity_times_mean_free_path_along_worst_axis_1e-16_ohm_m2": 464, "spin_polarisation_of_current_percent": 100}, "ground_state": {"method": "r²SCAN", "program": "dft", "energy_above_hull_meV_per_atom": 78, "magnetic_order": "ferromagnetic", "kind_of_order_is_decided_in_this_method": false}, "notes_on_the_results": {"notes": ["The plasma frequency is 0.41 eV at 8° from a, 0.39 at 8° from the normal to the ab plane and 0.20 along b, with a root mean square of 0.35.", "The resistivity times λ is 96.4 × 10⁻¹⁶ Ω m² at 2° from the normal to the bc plane, 102 at 2° from c and 464 along b, with a harmonic mean of 135.", "The mean plasma frequency is 0.35 eV for the majority spin and 0.00 eV for the minority spin, which add in squares. In these sums the two spins have 0.85 and 0.00 states per eV and atom. With one relaxation time, the current's spin polarisation is 100%, in favour of the majority spin.", "A plasma frequency under 0.2 eV may be mostly the k-mesh's noise.", "The remaining notes are on the crystal's structure and ground state.", "The crystal's structure is within 0.1 Å of space group P2_12_12.", "The crystal's relaxation began in space group Pbcn with 24 atoms in the primitive cell, and didn't keep that symmetry.", "Its Eu has a moment of about 6 μB, which marks it as trivalent, or nearly so. The real trivalent ion has no moment in its ground state, since its orbital moment, which is left out here, cancels its spin. r²SCAN also puts its one empty majority-spin 4f level at or just above the Fermi level, which closes any real gap or makes it far too narrow.", "The magnetic order is undecided, since an order that lay near or below parallel spins in rougher runs has no final run on this structure.", "r²SCAN puts europium's filled 4f states too high, which often closes a gap, and then makes its magnetic order unreliable. In that functional the crystal's electrons nearly fill whole bands, so the real one may well be a semiconductor."]}, "run_times": {"this_property": ["r²SCAN single point with band energies, 6 runs (24 atoms, 252 k-points, spin-polarised): from 3.1 min (bands at 72 k-points) to 8.4 min (bands at 320 k-points) on 16 vCPUs (Intel Xeon), summing to 33 min.", "BoltzTraP2, band interpolation and Boltzmann transport, 3 runs (24 atoms, 11 bands): from 3 s (72 irreducible k-points) to 4 s (462 irreducible k-points) on 4 vCPUs (AMD EPYC), summing to 11 s.", "Together these used 8.8 vCPU-hours."]}}